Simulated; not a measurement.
{"material": "amorphous SiO₂/largely crystalline HfO₂ with an oxide layer of C, at 3.6×10¹⁴ cations/cm²", "family": "thinner and thicker dipole layers between amorphous silica and largely crystalline hafnia", "design": {"dopant": "C", "codopant": null, "share": 50, "cations": 4}, "added_cations_1e14_per_cm2": {"C": 3.63}, "method": "Learned potentials made this structure. NEP89 quenched the two films, and PET-MAD relaxed them, and then, with every mass set to 25 u, melted the middle of the stack at 5000 K, held it at 3200 K for 4.5 ps, cooled it to 1400 K in 9 ps and then to 100 K, and relaxed it. r²SCAN at 500 eV (PAW, Γ point, dipole correction) then relaxed it for up to 12 steps, towards 0.12 eV/Å. Atoms tagged 0 stayed where the potentials put them, and those tagged 2 moved as one body. The undoped stacks' and crystalline oxides' values were calculated beforehand in the DFT code, with the same PAW files. A threshold shift is the vacuum step of a blank, which is the same stack with a layer of HfO₂, less this stack's. In trials with C alone, at eight cations a cell, no chain of bonds joined the silica to the hafnia in 12 of 16 cells. The shift of such a cell is that of two separate faces with the oxide between them, and not of a bonded gate stack. About half of the carbon was free CO₂. The blank's layer has as many cations as this one. What HSE06 adds to the blank is taken from a blank with eight. No cell was tested for whether bonds still join the silica to the hafnia.", "check_against_measurements": "At this dose the method failed its check. With La, Al and Y, mean shifts from the blank were 0.165 V off, where predicting no shift gives 0.166, though the three came out in the measured order. From the stack with no layer, which wasn't the check's zero, they were 0.05 V off. The measured values were interpolated or scaled from other doses, and the other elements and quantities are unchecked at this one. No measured shift was compared for C.", "limits": "There is no silicon channel, gate metal or fixed charge, and the layer was put at the interface by hand. The potentials have no explicit long-range electrostatics. PET-MAD's energies favour large dipoles more than r²SCAN's do, so it probably exaggerates differences between layers. The slab's free faces can set its gap. The melt's height is fixed by an assumed volume for each oxide, which the added thickness mostly repeats.", "note": "This is one small glass. Its step scatters from glass to glass by 0.6 to 1.2 V, depending on the layer, so only the mean of many is a prediction. A state's shares are as the DFT code divides it among the atoms, and another division would give other shares.", "zero_of_the_shifts": "The blank only adds HfO₂ to HfO₂, which should shift nothing, yet its vacuum step lies 0.21 ± 0.05 V from that of the stack with no layer, for an unknown cause. So the zero of these shifts is unsure by about that much, and those from the blank were mostly more negative than the measured ones.", "r2SCAN": {"vacuum_step_hafnia_less_silica_eV": -0.66, "slab_gap_eV": 4.585, "highest_filled_state_shares": {"O": 0.95, "Si": 0.0, "Hf": 0.05, "C": 0.0}, "lowest_empty_state_shares": {"O": 0.42, "Si": 0.02, "Hf": 0.55, "C": 0.01}, "threshold_shift_V": -0.721, "largest_force_left_eV_per_angstrom": 0.798, "dopants": {"C": {"effective_coordination_number": 2.23, "oxygen_bond_angstrom": 1.19, "share_of_its_oxygens_on_Si": 0.11, "share_of_its_oxygens_on_Hf": 0.33}}, "Si_O_Si_bridges": 46, "oxygens_on_one_Si": 4, "O_O_bonds": 0}, "structure_from_the_learned_potentials": {"cell_angstrom": [10.5, 10.5, 28.0], "elements": "O O Si O O O O O O O Si O O O Si Si O O Si Si O O Si Si O O Si O Si Si O Si Si Si Si Si O Si Si O Si O Si O O O O O Si O O O O O O Si O O O O O O O Si O O Si O O O O O Hf O O Hf O O O O O Hf Hf Hf O Hf O O O O Hf O O O Hf O O Hf Hf O O O O O O O Hf O O O Hf Hf Hf O O O O O O O O Hf O O O Hf Hf Hf O Hf O Hf O O Hf O O O O Hf Hf Hf O O O O O O C C O O O O C C", "tags": "010111010010110100001001011111000111000000000101000011110111110111111000211212212211112222212211112211211212211121122121221121121222211211221221111111111111", "positions_angstrom": [[8.918, 8.432, 8.205], [6.579, 8.811, 12.364], [9.775, 1.052, 6.971], [8.153, 10.244, 9.917], [1.279, 10.303, 10.556], [5.799, 0.342, 10.916], [4.837, 8.443, 7.803], [1.165, 4.535, 11.887], [6.283, 1.078, 8.418], [0.777, 1.049, 6.384], [7.5, 7.487, 12.128], [5.702, 6.305, 5.374], [0.126, 2.155, 11.005], [4.856, 6.441, 9.757], [7.134, 6.383, 6.246], [2.86, 1.548, 13.458], [3.78, 4.45, 5.119], [2.109, 9.531, 5.259], [1.842, 8.138, 6.1], [5.511, 2.351, 7.773], [1.813, 8.196, 13.748], [2.535, 3.349, 7.073], [4.111, 5.93, 5.77], [7.969, 3.778, 10.233], [6.579, 3.515, 7.55], [3.076, 0.349, 12.38], [0.6, 1.151, 9.798], [4.094, 4.97, 11.717], [2.876, 10.004, 11.032], [8.027, 8.664, 9.577], [4.159, 5.885, 7.394], [8.142, 3.76, 7.272], [2.794, 3.078, 8.642], [0.069, 2.118, 14.778], [2.702, 4.12, 11.473], [10.394, 3.486, 11.963], [8.94, 2.442, 6.672], [2.239, 0.499, 5.957], [9.228, 8.556, 6.614], [8.087, 7.658, 5.845], [5.133, 6.892, 8.237], [8.111, 5.044, 6.247], [3.501, 2.99, 5.808], [4.367, 2.756, 8.842], [4.866, 2.257, 6.298], [1.374, 1.291, 14.126], [2.849, 6.98, 5.451], [6.499, 4.454, 10.367], [3.508, 9.333, 8.132], [3.264, 0.193, 7.238], [6.653, 6.576, 7.789], [2.259, 8.384, 7.669], [8.48, 7.675, 10.815], [4.041, 8.81, 11.473], [10.2, 3.128, 13.537], [5.595, 9.234, 11.128], [0.204, 7.961, 6.157], [2.543, 4.132, 9.84], [7.655, 2.205, 10.4], [6.364, 6.331, 12.01], [6.362, 8.54, 9.799], [4.001, 1.603, 14.644], [8.663, 4.085, 8.783], [6.966, 0.858, 9.897], [3.55, 10.057, 9.551], [2.946, 2.822, 12.431], [5.432, 5.52, 10.955], [1.846, 1.833, 9.04], [9.035, 4.194, 11.39], [9.102, 10.183, 6.362], [2.8, 1.732, 5.026], [9.939, 0.973, 8.591], [10.281, 8.083, 22.547], [4.973, 10.442, 19.368], [10.353, 5.238, 17.387], [6.781, 2.835, 22.55], [1.572, 8.044, 19.171], [1.534, 4.128, 22.922], [3.281, 1.36, 21.16], [3.212, 5.206, 17.389], [10.28, 9.334, 20.964], [3.281, 2.834, 22.548], [4.83, 1.372, 16.499], [10.265, 9.253, 18.794], [8.492, 0.06, 19.244], [8.693, 6.465, 17.567], [8.531, 1.689, 22.974], [3.281, 6.611, 21.162], [6.782, 6.61, 21.162], [8.53, 9.378, 22.922], [8.532, 5.498, 21.449], [8.253, 8.061, 18.676], [10.282, 6.612, 21.158], [1.53, 1.687, 22.972], [1.65, 1.284, 17.493], [8.111, 8.804, 14.944], [8.577, 5.184, 19.298], [10.303, 3.928, 18.874], [3.281, 8.084, 22.549], [5.031, 1.688, 22.973], [1.6, 0.021, 19.222], [6.559, 2.489, 16.918], [10.281, 1.361, 21.161], [5.269, 8.028, 18.644], [8.678, 2.752, 18.364], [5.032, 6.938, 22.974], [4.875, 6.376, 17.622], [6.78, 9.333, 20.965], [10.28, 4.085, 20.967], [8.443, 7.172, 13.416], [6.727, 9.456, 18.875], [8.35, 1.191, 17.055], [6.782, 8.083, 22.549], [10.291, 0.237, 17.393], [10.361, 7.77, 17.398], [5.027, 4.128, 22.922], [8.528, 4.13, 22.924], [0.696, 2.579, 16.215], [6.781, 1.361, 21.162], [3.322, 10.498, 17.166], [8.534, 6.937, 22.974], [5.031, 0.247, 21.449], [5.113, 2.849, 19.071], [1.52, 5.255, 19.353], [3.281, 4.084, 20.964], [3.359, 3.785, 18.857], [6.786, 3.792, 18.661], [1.53, 0.248, 21.446], [1.466, 2.712, 18.901], [5.031, 5.498, 21.449], [5.03, 9.378, 22.922], [8.53, 0.249, 21.449], [6.781, 4.083, 20.966], [5.165, 9.669, 14.826], [3.34, 9.191, 18.78], [1.529, 9.378, 22.92], [3.387, 2.503, 17.2], [6.755, 5.487, 17.447], [3.281, 9.332, 20.964], [10.281, 2.834, 22.55], [1.544, 6.593, 17.781], [1.53, 5.498, 21.449], [1.53, 6.938, 22.974], [6.67, 10.48, 17.102], [3.018, 4.975, 14.313], [1.248, 6.66, 15.384], [4.924, 5.334, 19.312], [9.141, 1.456, 15.247], [8.307, 7.63, 14.7], [4.056, 4.81, 14.784], [8.405, 6.672, 15.555], [5.507, 7.49, 15.516], [5.1, 4.687, 15.281], [3.223, 7.699, 17.283], [1.526, 7.435, 14.561], [5.366, 8.591, 15.16]]}, "structure_after_r2SCAN": {"cell_angstrom": [10.5, 10.5, 28.0], "elements": "O O Si O O O O O O O Si O O O Si Si O O Si Si O O Si Si O O Si O Si Si O Si Si Si Si Si O Si Si O Si O Si O O O O O Si O O O O O O Si O O O O O O O Si O O Si O O O O O Hf O O Hf O O O O O Hf Hf Hf O Hf O O O O Hf O O O Hf O O Hf Hf O O O O O O O Hf O O O Hf Hf Hf O O O O O O O O Hf O O O Hf Hf Hf O Hf O Hf O O Hf O O O O Hf Hf Hf O O O O O O C C O O O O C C", "tags": "010111010010110100001001011111000111000000000101000011110111110111111000211212212211112222212211112211211212211121122121221121121222211211221221111111111111", "positions_angstrom": [[8.918, 8.432, 8.205], [6.613, 8.79, 12.276], [9.775, 1.052, 6.971], [8.142, 10.273, 9.909], [1.222, 10.363, 10.562], [5.785, 0.396, 10.928], [4.837, 8.443, 7.803], [1.134, 4.733, 11.671], [6.283, 1.078, 8.418], [0.777, 1.049, 6.384], [7.481, 7.452, 11.959], [5.702, 6.305, 5.374], [0.074, 2.3, 10.893], [4.837, 6.49, 9.762], [7.134, 6.383, 6.246], [2.881, 1.683, 13.388], [3.78, 4.45, 5.119], [2.109, 9.531, 5.259], [1.842, 8.138, 6.1], [5.511, 2.351, 7.773], [1.374, 8.125, 12.411], [2.535, 3.349, 7.073], [4.111, 5.93, 5.77], [7.912, 3.818, 10.204], [6.579, 3.515, 7.55], [2.894, 0.356, 12.436], [0.583, 1.198, 9.79], [4.04, 5.005, 11.69], [2.807, 10.03, 11.066], [7.979, 8.71, 9.514], [4.159, 5.885, 7.394], [8.142, 3.76, 7.272], [2.794, 3.078, 8.642], [-0.064, 2.329, 14.546], [2.648, 4.193, 11.35], [10.378, 3.678, 11.779], [8.94, 2.442, 6.672], [2.239, 0.499, 5.957], [9.228, 8.556, 6.614], [8.087, 7.658, 5.845], [5.133, 6.892, 8.237], [8.111, 5.044, 6.247], [3.501, 2.99, 5.808], [4.367, 2.756, 8.842], [4.866, 2.257, 6.298], [1.452, 1.6, 14.313], [2.849, 6.98, 5.451], [6.43, 4.468, 10.298], [3.508, 9.333, 8.132], [3.264, 0.193, 7.238], [6.653, 6.576, 7.789], [2.259, 8.384, 7.669], [8.416, 7.621, 10.639], [4.042, 8.899, 11.524], [10.299, 3.385, 13.35], [5.581, 9.292, 11.11], [0.204, 7.961, 6.157], [2.55, 4.235, 9.72], [7.631, 2.245, 10.409], [6.333, 6.314, 11.984], [6.316, 8.632, 9.749], [4.143, 1.797, 14.36], [8.663, 4.085, 8.783], [6.957, 0.892, 9.908], [3.477, 10.017, 9.569], [2.785, 2.801, 12.17], [5.387, 5.525, 10.934], [1.86, 1.845, 9.052], [8.965, 4.342, 11.316], [9.102, 10.183, 6.362], [2.8, 1.732, 5.026], [9.939, 0.973, 8.591], [10.228, 8.229, 21.742], [4.948, 10.65, 18.501], [10.358, 5.426, 16.664], [6.728, 2.981, 21.744], [1.498, 8.16, 18.393], [1.481, 4.274, 22.116], [3.228, 1.506, 20.355], [3.14, 5.391, 16.621], [10.226, 9.48, 20.158], [3.228, 2.98, 21.742], [4.87, 1.638, 16.386], [10.193, 9.315, 18.011], [8.425, 0.213, 18.454], [8.667, 6.585, 16.806], [8.478, 1.835, 22.169], [3.228, 6.757, 20.357], [6.729, 6.756, 20.356], [8.477, 9.524, 22.116], [8.478, 5.644, 20.644], [8.276, 8.216, 17.963], [10.229, 6.758, 20.353], [1.477, 1.833, 22.167], [1.567, 1.379, 16.858], [7.961, 7.862, 15.111], [8.522, 5.353, 18.492], [10.279, 3.982, 18.02], [3.228, 8.23, 21.744], [4.978, 1.834, 22.168], [1.55, 0.126, 18.491], [6.688, 2.707, 16.261], [10.228, 1.507, 20.356], [5.213, 8.152, 17.887], [8.556, 2.886, 17.896], [4.979, 7.084, 22.168], [4.825, 6.522, 16.824], [6.727, 9.479, 20.16], [10.227, 4.231, 20.162], [8.604, 7.158, 13.065], [6.702, 9.534, 18.09], [8.314, 1.369, 16.496], [6.73, 8.229, 21.743], [10.258, 0.296, 16.674], [10.327, 7.902, 16.548], [4.974, 4.274, 22.117], [8.475, 4.276, 22.118], [0.155, 2.844, 16.091], [6.728, 1.507, 20.357], [3.246, 10.668, 16.522], [8.48, 7.083, 22.169], [4.978, 0.393, 20.644], [4.998, 2.899, 18.026], [1.508, 5.376, 18.556], [3.228, 4.23, 20.158], [3.186, 3.972, 18.076], [6.756, 4.012, 17.915], [1.477, 0.394, 20.641], [1.413, 2.798, 18.337], [4.978, 5.644, 20.644], [4.977, 9.524, 22.117], [8.477, 0.395, 20.643], [6.728, 4.229, 20.16], [4.875, 9.686, 14.24], [3.282, 9.308, 18.001], [1.476, 9.524, 22.114], [3.105, 2.701, 16.506], [6.705, 5.678, 16.683], [3.228, 9.478, 20.159], [10.228, 2.98, 21.744], [1.485, 6.745, 16.996], [1.477, 5.644, 20.644], [1.477, 7.084, 22.169], [6.646, 10.656, 16.406], [2.672, 4.527, 14.128], [1.158, 6.846, 14.336], [4.908, 5.392, 18.501], [9.075, 1.478, 14.634], [8.364, 6.921, 14.349], [3.776, 4.576, 14.445], [8.654, 5.778, 14.787], [5.246, 7.444, 14.724], [4.904, 4.684, 14.721], [3.165, 7.864, 16.5], [1.267, 7.489, 13.374], [5.069, 8.581, 14.473]]}, "run_times": ["melt and quench of 2 cells with the learned potential PET-MAD, 64 runs (156 atoms): 2,138 to 4,787 s each on 4 vCPUs (AMD EPYC, Intel Xeon).", "r²SCAN relaxation, 121 runs (156 atoms): 128 to 679 s each on 16 vCPUs (AMD EPYC, Intel Xeon).", "HSE06 single point, 3 runs (156 atoms): 426 to 552 s each on 16 vCPUs (AMD EPYC)."]}